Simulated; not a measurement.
{"formula": "LiAl(PO4)(OH)", "space_group": "P-1", "property": "the electronic and static permittivities, Born charges and optical vibrations at Γ", "method": {"name": "a repeat of the dielectric response, starting from the crystal as relaxed in r²SCAN", "program": "VASP 6.6.1", "run_in": "r²SCAN", "the_first_calculation_was_run_in": "r²SCAN", "as_run": ["VASP calculated the response to a field from finite fields, and the vibrations at Γ from displacements in r²SCAN, for the crystal as our DFT code relaxed it."], "by_quantity": ["birefringence: r²SCAN, of the electrons alone, at long wavelengths; in size", "refractive index: r²SCAN, of the electrons alone, at long wavelengths"], "the_first_calculation_in_general": "Perturbation theory gives the electronic permittivity and, except in most magnets, the Born charges. Where it can't take the ground state's functional, another stands in. Harmonic vibrations give the ions' part. Against measurements, r²SCAN's electronic permittivity was typically 5% off (HSE06's 2%), at worst 31% high or 66% low, and the top frequency 3%. Across 120 crystals, r²SCAN's static permittivity was typically 4% off below 20, and 21% above. Our DFT code gives the electrons' response and force constants. A repeat uses VASP. Our own scripts take slopes where runs give only forces or Berry phases, impose symmetry and sum rules, find the modes, and apply Gonze and Lee's formulas.", "caveats": ["VASP's response to a field is on a fixed k-mesh, and unlike our DFT code's has no test of its own error."]}, "notes": ["VASP calculated the response to a field from finite fields, and the vibrations at Γ from displacements in r²SCAN, for the crystal as our DFT code relaxed it.", "VASP's response to a field is on a fixed k-mesh, and unlike our DFT code's has no test of its own error. We set its finite fields up to 2.5 times as strong as those from which VASP warns of tunnelling."], "values": {"electronic_permittivity": 2.63, "static_permittivity": 6.8, "refractive_index": 1.623, "birefringence": 0.028, "lowest_optical_vibration_at_Γ_in_cm⁻¹": 144, "highest_vibration_at_Γ_without_the_longitudinal_shift_in_cm⁻¹": 3521, "highest_vibration_at_Γ_with_the_longitudinal_shift_in_cm⁻¹": 3546}, "structure": {"cell": {"a": 5.032, "b": 5.192, "c": 7.037, "alpha": 106.55, "beta": 109.33, "gamma": 97.93}, "sites": [["Li", "2i", 0.2508, 0.6088, 0.1837], ["Al", "1a", 0, 0, 0], ["Al", "1b", 0, 0, 0.5], ["H", "2i", 0.3407, 0.0703, 0.347], ["P", "2i", 0.3255, 0.6411, 0.7674], ["O", "2i", 0.1211, 0.673, 0.8905], ["O", "2i", 0.139, 0.9594, 0.2746], ["O", "2i", 0.2611, 0.7902, 0.6047], ["O", "2i", 0.3034, 0.3319, 0.6611], ["O", "2i", 0.3562, 0.2392, 0.0724]], "relaxed_in": "r²SCAN", "starting_structure": "a measured one from the Crystallography Open Database"}, "notes_on_the_results": {"notes": ["Electronic permittivity ε∞, with the ions held: principal values of 2.59, 2.62 and 2.69, with a mean of 2.63. Well below the gap and above the vibrations, the mean gives a refractive index of 1.623, and the birefringence is 0.028.", "Born charges in e, as means over directions, with their range over an element's sites: Li +1.09, Al +3.11 to +3.22, H +0.55, P +3.44, O −1.71 to −1.48.", "Static permittivity, with the ions free and the cell held: principal values of 6.30, 6.67 and 7.30, with a mean of 6.76. Of the 4.12 that the ions add to the mean, 0.54 comes from the vibration at 458 cm⁻¹ (kinetic energy 46% Al and 44% O), 0.40 from that at 471 cm⁻¹ (57% O and 36% Al) and 0.39 from that at 377 cm⁻¹ (64% Al, 24% O and 10% Li). The lowest vibration that adds 0.1 or more is at 198 cm⁻¹ (78% O and 13% Li), and adds 0.13. The polar vibrations' mean frequency, weighted by what each adds and taken over inverse squares, is 384 cm⁻¹.", "Optical vibrations at Γ, without the longitudinal shift, run from 144 to 3521 cm⁻¹, and number 51. The lowest one's kinetic energy is 87% O and 11% P, and the highest one's 94% H. With the field that a long polar wave brings, the highest frequency in any direction is 3546 cm⁻¹."]}, "run_times": {"this_calculation": ["VASP, r²SCAN finite-field permittivity and Born charges with their ground state (18 atoms, 48 k-points): 17 min on 16 vCPUs (AMD EPYC).", "VASP, r²SCAN forces in one displaced cell for Γ phonons, 60 runs (18 atoms, 72 k-points): 90 s to 2.8 min each on 16 vCPUs, summing to 1.9 h.", "Together these used 35 vCPU-hours."]}}